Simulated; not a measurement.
{"formula": "K3La2PrO6", "space_group": "C2/m", "property": "band gap", "method": {"name": "HSE06, without phonons or spin–orbit coupling", "program": "our DFT code", "known_error": "In our tests on crystals other than halides to which it gave 4 to 6 eV, HSE06 missed 14 measured band gaps by 0.4 eV on average, nearly always too narrow, and 28 edges of absorption by as much, either way."}, "notes": ["Real 4f levels can lie within the gap, and absorb light below it.", "Coordinates of k are in the reciprocal axes of the conventional cell.", "The remaining notes are on the crystal's structure and ground state.", "Pr is calculated as trivalent, with its 4f electrons held in the core, so their moment and levels are left out. Its PAW file is pslibrary's, regenerated with an added f projector that was set by agreement with VASP.", "Pr's filled 4f level can really lie above the anions' bands, and narrow the gap greatly. Pr₂O₃'s measured optical gap is 3.9 eV (quoted by Boust et al., arXiv:2110.00400), while in our test HSE06 gave 5.3 with Pr's 4f shell frozen."], "structure": {"cell": {"a": 6.405, "b": 11.093, "c": 6.586, "beta": 108.91}, "sites": [["K", "2a", 0, 0, 0], ["K", "4g", 0, 0.3336, 0], ["La", "4h", 0, 0.1667, 0.5], ["Pr", "2d", 0, 0.5, 0.5], ["O", "4i", 0.2331, 0, 0.6939], ["O", "8j", 0.2304, 0.3343, 0.694]], "relaxed_in": "r²SCAN", "starting_structure": "a calculated one from the Alexandria database"}, "values": {"band_gap_eV": 5.18, "gap_type": "direct", "valence_top_at": "zone-boundary point k = (0.5, 0.5, −0.5)", "conduction_bottom_at": "zone-boundary point k = (0.5, 0.5, −0.5)", "least_direct_gap_eV": 5.18}, "ground_state": {"method": "r²SCAN", "program": "our DFT code", "energy_above_hull_meV_per_atom": 0, "band_gap_eV": 4.17, "magnetic_order_without_4f_moments": "none"}, "notes_on_the_results": {"notes": ["The conduction bands are as low at the zone-boundary point k = (0, 1, 0), to within 0.01 eV."]}, "run_times": {"this_property": ["Our DFT code, HSE06 single point with band energies (12 atoms, 3×3×3 k-mesh, bands at 6 k-points): 2.5 min on 16 vCPUs (Intel Xeon)."]}}